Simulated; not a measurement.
{"formula": "YGe", "space_group": "Cmcm", "property": "electric field gradients and quadrupole couplings", "method": {"name": "r²SCAN", "program": "dft", "known_error": "In our tests on 74 crystals, none a known magnet or with a U, 83 quadrupole couplings lay typically 10% from the measured ones, but small ones can be far off, and in four salts with nearly degenerate d orbitals Fe's Mössbauer splittings were mostly 1.6 to 3 times too large."}, "notes": ["The gradients are for atoms at rest. Vzz is the tensor's principal value of largest size. A coupling is the size of eQVzz/h, for the isotope's tabulated quadrupole moment Q (Stone, IAEA, INDC(NDS)-0833, 2021). A site's number counts its element's sites in the structure's order.", "The gradients are those of the magnetic state, whose order, uneven filling of the orbitals or slight distortion can give a site a gradient or an asymmetry that the structure's symmetry forbids. Where it makes a site's atoms differ, the largest is given. An NQR line leaves out the hyperfine field of that order, which would split it.", "The remaining notes are on the crystal's structure and ground state.", "A crystal with this formula and space group has been made, but this one began from another, predicted structure, and needn't have the same arrangement of atoms."], "caution": "Some of these results are doubtful; see the notes after them.", "structure": {"cell": {"a": 4.314, "b": 13.108, "c": 6.464}, "sites": [["Y", "4c", 0, 0.0469, 0.25], ["Y", "4c", 0, 0.7769, 0.25], ["Ge", "8f", 0, 0.3975, 0.0471]], "relaxed_in": "r²SCAN", "starting_structure": "a calculated one from the Alexandria database"}, "values": {"sites": {"Y1": {"Vzz_1e21_V_per_m2": 2.79, "asymmetry": 0.24}, "Y2": {"Vzz_1e21_V_per_m2": -1.71, "asymmetry": 0.01}, "Ge": {"Vzz_1e21_V_per_m2": -11.2, "asymmetry": 0.31, "Vzz_axis": "along a", "isotope": "73Ge", "quadrupole_coupling_size_MHz": 53.0, "highest_NQR_line_MHz": 8.77}}}, "ground_state": {"method": "r²SCAN", "program": "dft", "energy_above_hull_meV_per_atom": 28, "magnetic_order": "ferromagnetic", "kind_of_order_is_decided_in_this_method": false}, "notes_on_the_results": {"notes": ["By Löwdin's projections, Ge's p orbital along the axis of Vzz holds 1.17 electrons, and the two across it 0.94 each on average. These counts move charge from anions to cations, so they compare only between sites with like neighbours, and to about 0.03 electron. In our tests such counts followed large changes of a gradient, but not always those of about 10%.", "At Y1 and Y2, a coarser mesh of k-points may change the gradient by up to a quarter, or by 0.04 × 10²¹ V/m² where it is small.", "The remaining notes are on the crystal's structure and ground state.", "The crystal lies 28 meV per atom above another structure of this formula, one from the Materials Project in space group Cmcm too but with its atoms arranged differently.", "DFT often gives a metal weak moments that the real one lacks, so this one's may not be real."]}, "run_times": {"this_property": ["r²SCAN single point with electric field gradients, 2 runs (8 atoms, spin-polarised): 38 s (1,050 k-points) and 88 s (2,240 k-points) on 16 vCPUs (AMD EPYC).", "r²SCAN single point (8 atoms, 480 k-points, spin-polarised): 32 s on 16 vCPUs (AMD EPYC).", "Together these used 42 vCPU-minutes."]}}